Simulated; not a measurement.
{"step": "CH2CCCHCHCHCC* → CH2CCCHCHCH* + C2*", "face": "IrAl(110)", "about": "Part of a network of reactions for the thermal atomic layer deposition of IrAl on itself. The slab was cut from the crystal at rev-vdW-DF2's lattice (a = 3.006 Å), and is 6.5 Å thick, with its lowest 50% of atoms held and Al and Ir outermost. In rev-vdW-DF2 it had the lowest surface energy, by only 1 to 3%, of 8 endings of 5 low-index faces that aren't polar, each in its smallest cell, at chemical potentials midway between those of the film's equilibria with its two neighbouring solids. In rev-vdW-DF2's tests of this slab with Cl, CO and an adatom, a finer k-mesh than the energies' moved an energy of adsorption by up to 0.04 eV (2.2%), a wider cell (where the site was the same) by 0.02 eV (1.0%), and more held layers by 0.08 eV (4.1%), where the percentages are of those energies' mean size.", "method": "Plane-wave PAW DFT in our DFT code. rev-vdW-DF2 made the structures and vibrations, from starts that learned potentials proposed, and r²SCAN+rVV10, optB88-vdW and RPBE are single points on those structures. optB88-vdW is close kin to rev-vdW-DF2, so their agreement shows little, and RPBE has no dispersion, so it binds large fragments too weakly. A star marks what is adsorbed. Each fragment is alone in its cell on a clean face, where a film that grows is crowded and rough. Energies are electronic, with no zero-point energy unless they say so. The slab is Al32Ir32, with its lowest 32 atoms held, in a cell of 1.02 nm² by 25 Å, with a dipole correction. Its k-mesh is 2×2 shifted for structures and 3×3 for energies, which are extrapolated from a Gaussian smearing of 0.2 eV. Each energy had a search for lower electronic states. rev-vdW-DF2's also tested for a magnet, and the other methods have spin only where it found one. Wavenumbers are with the slab held still, so by the reduced mass the stretch of a bond to one of its atoms is too low, by up to about half where that atom is much the lighter. Reactants and products are each at their lowest found, and apart, from runs that aren't among those timed here. Atoms count as bonded within 1.22 times the sum of their covalent radii plus 0.1 Å, and hollows of different stacking aren't told apart.", "search": "The learned potential PET-MAD began 18 scans and 40 guesses with the bonds half made, and refined the lowest, which it also tried at 24 other places. Another learned potential climbed from 32 copies of the lowest tops. DFT tried 2 of the lowest paths, and a lower one may exist. Moves between sites and conformers are taken to be faster than the step. One calculator jumped between all these structures, which is the likely cause of any warning on its trajectory's energy.", "known_errors": ["Against 15 barriers of small molecules on Ru, Rh, Ir and NiAl, derived from measurements (three are those of functionals that match molecular beams, one of them RPBE), the mean absolute error was 0.41 eV (46% of the mean size) in rev-vdW-DF2, 0.50 (55%) in r²SCAN+rVV10, 0.35 (39%) in optB88-vdW and 0.16 (18%) in RPBE. On average rev-vdW-DF2 put the 7 from the gas 0.56 eV (77%) too low, the 5 splittings on the surface 0.29 eV (31%) too low and the 3 recombinations 0.28 eV (22%) too high. In rev-vdW-DF2, 29 differences between them of over 0.2 eV (0.87 on average) were 58% off, and 86% had the right sign. So rev-vdW-DF2 missed our pass mark (0.2 eV and 25%, with differences under 50% off and 85% right in sign). RPBE met it. Trends between faces are barely tested. No measured case had a halogen, a precursor or a large ligand, or was on Mo or a silicide.", "A random 162 steps were searched again on PET-MAD alone, about three times as hard and from another seed. In rev-vdW-DF2 its top was over 0.1 eV lower (about 14% of a typical barrier) in 24, and that much higher in 11. Only 10 of the lower ones were converged saddles that lead to the products, and those were at most 0.5 eV lower.", "As a test of the program alone, VASP made r²SCAN+rVV10 single points on the same structures for 1099 steps of smaller fragments without spin. Its barriers differed from our DFT code's by a mean 0.004 eV (0.6% of their mean size), and by at most 0.03."], "outcome": "The top is a saddle that was converged on DFT's forces, with a negative curvature along its mode. DFT relaxations from its two sides gave the structures before and after it. Those could stop at 0.05 eV/Å, so either may be a shelf and no true minimum.", "top_above_the_reactants_eV": {"rev-vdW-DF2": 1.21, "r²SCAN+rVV10": 1.2, "optB88-vdW": 1.25, "RPBE": 1.28, "range": "0.08 eV, 6% of their mean size (0.05 eV without RPBE)"}, "reaction_energy_eV": {"rev-vdW-DF2": 0.19, "r²SCAN+rVV10": 0.1, "optB88-vdW": 0.19, "RPBE": 0.16, "range": "0.09 eV, 56% of their mean size (0.09 eV without RPBE)", "signs": "agree"}, "rates": {"about": "By transition-state theory, at kT/h over the highest in free energy of the top and the two sides, with no tunnelling, diffusion or count of equivalent paths. Where two fragments meet, a constant is per site, and is to be multiplied by both coverages. The adsorbate's atoms vibrate harmonically on a rigid slab, with imaginary modes and those under 50 cm⁻¹ raised to that, which understates the entropy of what is loosely bound.", "°C": [200, 300, 400], "forward": {"rev-vdW-DF2_zero_point_change_to_the_top_eV": -0.05, "rev-vdW-DF2_prefactor_over_the_top_at_300_°C_per_s": "4.1e+12", "log10_rate_constant_per_s": {"rev-vdW-DF2": [0.3, 2.4, 4.0], "r²SCAN+rVV10": [0.4, 2.5, 4.1], "optB88-vdW": [-0.3, 2.0, 3.6], "RPBE": [-0.5, 1.8, 3.4], "range": [0.9, 0.7, 0.7], "range_without_RPBE": [0.7, 0.5, 0.5]}}, "backward": {"rev-vdW-DF2_zero_point_change_to_the_top_eV": -0.01, "rev-vdW-DF2_prefactor_over_the_top_at_300_°C_per_s": "3.1e+12", "log10_rate_constant_per_s": {"rev-vdW-DF2": [1.7, 3.6, 4.9], "r²SCAN+rVV10": [0.8, 2.9, 4.3], "optB88-vdW": [1.2, 3.2, 4.6], "RPBE": [0.7, 2.7, 4.2], "range": [1.0, 0.9, 0.7], "range_without_RPBE": [0.9, 0.7, 0.6]}}}, "in_rev-vdW-DF2": {"apart": {"CH2CCCHCHCHCC*": "C to 2 Al and 1 Ir (×4); C to 1 Ir (×2)", "CH2CCCHCHCH*": "C to 1 Ir (×3); C to 2 Al and 1 Ir (×2)", "C2*": "C to 2 Al and 1 Ir (×2)"}, "along_the_path": {"before": {"eV_against_the_top_on_the_structures_mesh": -1.23, "parting_C2–C3_Å": 1.43, "bonded": "C to 2 Al and 1 Ir (×4); C to 1 Ir (×2)"}, "top": {"eV_against_the_top_on_the_structures_mesh": 0.0, "parting_C2–C3_Å": 2.01, "bonded": "C to 2 Al and 1 Ir (×4); C to 1 Ir (×3)"}, "after": {"eV_against_the_top_on_the_structures_mesh": -0.43, "parting_C2–C3_Å": 2.74, "bonded": "C to 2 Al and 1 Ir (×4); C to 1 Al and 1 Ir; C to 1 Ir (×2)"}}, "at_the_top": {"bonds_to_the_slab_Å": {"C1–Ir(s)": [2.02], "C1–Al(s)": [2.19, 2.2], "C2–Ir(s)": [2.03], "C2–Al(s)": [2.17, 2.22], "C3–Ir(s)": [2.12], "C7–Ir(s)": [2.27], "C9–Ir(s)": [2.06], "C9–Al(s)": [2.3, 2.36], "C10–Ir(s)": [2.09], "C10–Al(s)": [2.32, 2.33], "C11–Ir(s)": [2.21]}, "own_bonds_Å": {"C1–C2": 1.29, "C3–C5": 1.37, "C5–C7": 1.46, "C7–C9": 1.44, "C9–C10": 1.36, "C10–C11": 1.42}, "bader_charge_e": -2.24, "bader_charges_e": {"C1": -0.62, "C2": -0.67, "C3": -0.14, "C5": -0.02, "C7": -0.04, "C9": -0.46, "C10": -0.48, "C11": -0.07}, "work_function_eV": {"clean": 5.22, "with_it": 4.34}, "d_band_centre_of_the_bonded_atoms_when_clean_eV": -1.69, "largest_move_of_a_slab_atom_Å": 0.25, "wavenumbers_cm-1": "352i 164 198 224 268 298 313 345 352 403 412 421 426 446 507 511 638 697 718 732 806 884 904 912 972 991 1130 1157 1246 1307 1386 1441 1614 1639 3012 3018 3034 3072 3097", "structure_Å": "C1 0.00 0.00 1.17; C2 -1.05 0.75 1.20; C3 -2.76 1.41 2.02; H4 -2.46 2.27 2.63; C5 -3.47 0.41 2.64; H6 -3.77 0.58 3.68; C7 -3.84 -0.89 2.09; H8 -4.61 -1.44 2.64; C9 -2.91 -1.70 1.34; C10 -1.84 -2.53 1.37; C11 -0.81 -3.22 2.08; H12 -0.03 -2.62 2.55; H13 -1.07 -4.16 2.57; Al(s) 0.39 1.74 -0.09; Al(s) -1.44 -0.89 -0.24; Ir(s) 1.22 -0.91 -0.16; Ir(s) -2.41 1.58 -0.06; Ir(s) -4.09 -0.93 -0.16; Al(s) -3.34 -3.51 -0.11; Ir(s) -0.65 -3.37 -0.12"}}, "run_times": ["a search for a fragment's poses with the learned potential PET-MAD (77 atoms): 543 s on 16 vCPUs (AMD EPYC).", "a search for a step's saddles with the learned potential PET-MAD (77 atoms): 390 s on 16 vCPUs (Intel Xeon).", "rev-vdW-DF2 search for a saddle and its ends in our DFT code, with the learned potential PET-MAD choosing the steps (77 atoms): 328 s on 16 vCPUs (AMD EPYC).", "rev-vdW-DF2 relaxation of a slab in our DFT code (64 atoms): 18 s on 16 vCPUs (AMD EPYC).", "rev-vdW-DF2 single point on a slab in our DFT code, with a search for lower electronic states, 3 runs (64 to 77 atoms): 13 to 183 s each on 16 vCPUs (AMD EPYC).", "r²SCAN+rVV10 single point on a slab in our DFT code, with a search for lower electronic states, 2 runs (64 to 77 atoms): 79 to 100 s each on 16 vCPUs (AMD EPYC).", "optB88-vdW single point on a slab in our DFT code, with a search for lower electronic states, 2 runs (64 to 77 atoms): 30 to 57 s each on 16 vCPUs (AMD EPYC).", "RPBE single point on a slab in our DFT code, with a search for lower electronic states, 2 runs (64 to 77 atoms): 19 to 41 s each on 16 vCPUs (AMD EPYC, Intel Xeon).", "searches for saddles and their ends with a learned potential, and not DFT (77 atoms): 22 s on one shared H100.", "rev-vdW-DF2 force constants of an adsorbate by finite differences in our DFT code, 3 runs (77 atoms): 318 to 441 s each on 16 vCPUs (AMD EPYC, Intel Xeon)."]}